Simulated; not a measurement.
{"material": "amorphous B₇₀Si₃₀ oxide", "nominal_atomic_percent": {"B": 26.42, "O": 62.26, "Si": 11.32}, "how_its_cells_were_made": "The learned potential PET-MAD-S 1.6 cooled 6 melts of about 98 atoms (starting temperature 4200 to 4500 K) at 120 K/ps, with its pressure corrected to DFT's, to 45% of their starting temperature, and then to 300 K in a few ps. VASP, in r²SCAN+rVV10 without spin, then relaxed each glass's atoms and volume at 0 K. Springs kept the hot anions from pairing. So fast a quench leaves more disorder than a real glass has, and the composition may really crystallise or unmix.", "cell": "Number 4 of 6. One cell's values scatter about the glass's.", "atoms_in_the_cell": {"B": 26, "O": 61, "Si": 11}, "structure": {"method": "A learned potential's quench, last relaxed in r²SCAN+rVV10 by our DFT code.", "cubic_cell_side_angstrom": 11.178, "positions_angstrom": {"B": [[9.6, 10.67, 6.73], [10.84, 0.14, 0.64], [0.27, 10.56, 5.08], [7.54, 1.9, 9.59], [2.89, 7.68, 2.03], [8.17, 6.09, 8.94], [7.72, 5.03, 1.66], [7.72, 0.61, 5.79], [3.58, 10.54, 10.36], [6.72, 9.4, 3.56], [3.32, 0.71, 6.25], [1.71, 2.93, 1.93], [8.51, 8.03, 4.48], [3.38, 5.44, 3.13], [8.05, 7.2, 6.86], [3.47, 7.53, 8.37], [6.09, 7.0, 8.22], [4.46, 8.61, 0.29], [1.81, 8.82, 3.9], [10.12, 2.18, 10.84], [5.48, 10.82, 6.33], [1.39, 9.96, 9.08], [8.48, 10.8, 8.94], [10.78, 7.1, 0.25], [8.8, 3.96, 9.99], [1.43, 7.6, 9.84]], "O": [[7.85, 8.86, 1.09], [7.23, 6.27, 1.43], [9.14, 10.17, 7.91], [10.18, 1.34, 0.74], [3.57, 6.54, 2.33], [6.83, 10.96, 6.41], [2.64, 10.69, 6.35], [0.8, 6.86, 10.81], [0.97, 0.13, 0.23], [6.17, 8.32, 2.91], [7.97, 3.16, 9.24], [0.75, 3.74, 2.41], [6.69, 7.39, 7.04], [4.92, 2.7, 1.23], [9.06, 7.44, 3.38], [2.65, 7.15, 9.4], [7.83, 9.23, 4.34], [5.04, 1.89, 3.71], [3.48, 0.52, 11.08], [8.8, 6.61, 7.85], [6.77, 1.76, 10.72], [0.58, 10.89, 8.5], [7.87, 0.84, 8.8], [0.78, 9.65, 4.19], [0.51, 0.72, 4.87], [8.78, 4.9, 2.51], [2.7, 2.45, 2.75], [6.84, 6.35, 9.17], [8.68, 7.46, 5.7], [10.85, 5.56, 3.94], [10.2, 10.16, 0.94], [2.27, 5.28, 3.92], [10.46, 1.71, 9.59], [8.48, 10.16, 10.14], [1.79, 8.14, 2.72], [7.37, 1.41, 4.74], [1.75, 2.62, 0.61], [2.95, 8.2, 7.29], [4.6, 9.67, 10.62], [5.5, 7.78, 0.43], [3.28, 8.48, 0.98], [10.58, 6.51, 1.46], [4.34, 4.46, 3.1], [2.9, 8.65, 4.72], [2.63, 1.85, 5.99], [9.83, 7.91, 10.85], [8.87, 5.3, 9.8], [0.73, 3.39, 5.04], [7.09, 1.54, 2.11], [2.71, 10.24, 9.35], [4.78, 7.19, 8.47], [1.87, 1.78, 9.41], [4.68, 0.75, 6.41], [6.12, 10.63, 3.46], [0.86, 8.76, 9.39], [7.18, 3.97, 1.01], [9.6, 3.42, 10.96], [4.96, 9.56, 6.17], [0.32, 2.0, 7.2], [10.65, 10.07, 6.08], [9.03, 0.58, 6.12]], "Si": [[6.51, 2.5, 0.95], [9.1, 9.26, 0.15], [6.71, 7.78, 1.47], [6.42, 1.05, 3.5], [1.02, 1.98, 5.74], [4.26, 2.88, 2.71], [2.05, 1.29, 10.94], [0.86, 4.49, 3.86], [3.37, 9.24, 6.14], [9.82, 6.12, 2.82], [0.52, 1.32, 8.64]]}}, "density": {"method": "The volume that VASP's r²SCAN+rVV10 gave after the learned potential's quench.", "known_error": "It was 4% from the measured density (root mean square) in 45 oxide glasses and dense films.", "g_per_cm3": 1.86}, "thermal_conductivity": {"method": "Calculated by the harmonic theory of Allen and Feldman, in r²SCAN+rVV10 without spin, by our plane-wave PAW DFT code. That relaxed the cell's atoms again at its volume, to 0.003 eV/Å, and found its force constants by perturbation theory, at 500 eV and Γ. They were interpolated to 4×4×4 wavevectors, with the long-ranged forces of the Born charges. A mode's diffusivity sums its couplings to the others by the heat flux, and we gave that sum's delta function a Gaussian's standard deviation of 2 meV, which is four spacings of the lower half of the modes. The modes have Bose–Einstein statistics, and the structure is frozen at every temperature. Anharmonicity, the long free paths of sound waves, any electrons' heat and a film's interfaces are left out.", "known_error": "It usually reads low, and it failed its check on films. For about 55 bulk oxide glasses at room temperature, it gave a median 0.8 of the measured value, and 0.65 to 1.1 for eight in ten. About a quarter of those were measured as diffusivities, which we multiplied by our own heat capacities. For 19 oxide and nitride films the median was 0.8 too, but that range was 0.5 to 1.6, and it predicted the changes between one laboratory's films no better than assuming none. In–Zn and In–Ga–Zn oxides read 0.45 to 0.75, and no oxide of Hf or Zr could be checked. Other temperatures are nearly unchecked, and the cold values can be much lower still, as Si₃N₄'s was at 100 K.", "at_300_k_w_per_m_k": 0.626, "along_x_y_and_z_at_300_k_w_per_m_k": [0.644, 0.697, 0.537], "by_temperature_w_per_m_k": {"100 K": 0.317, "150 K": 0.422, "200 K": 0.504, "250 K": 0.57, "300 K": 0.626, "400 K": 0.715, "500 K": 0.78, "600 K": 0.829}}, "dielectric_response": {"method": "Perturbation theory in r²SCAN+rVV10 by our DFT code, on a shifted 2×2×2 mesh, with the ions' part from the harmonic modes at Γ. One soft mode can dominate that part in a cell.", "known_error": "These weren't themselves checked against measurements. In 356 oxide cells both constants were a median 2% above those of a method in VASP, whose static constant erred by about 25% against measured oxides. That one was 1.6 to 1.8 times too high for five of nine films with much La or Zr, and only 0.4 to 0.6 of the four highest measured constants, those of Nb₂O₅, SrTa₂O₆, LaLuO₃ and a bismuth borate.", "electronic_dielectric_constant": 2.06, "static_dielectric_constant": 3.26, "mean_born_charges_e": {"B": 2.22, "O": -1.52, "Si": 3.2}}, "run_times": ["r²SCAN+rVV10 relaxation, perturbation theory with a field and Allen–Feldman sums in our DFT code (98 atoms): 533 s on 16 vCPUs (AMD EPYC)."]}